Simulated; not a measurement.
{"what": "The least recoil energy that knocks Hf(OH₂) off a surface, as in sputtering and in the ion step of plasma atomic layer etching", "surface": "hydroxylated monoclinic HfO₂(-111), with 2.3 terminal OH and 2.3 bridging OH per nm², then modified (added HF: 8 in the cell, or 6.1 per nm²)", "kick": "It's given to the group Hf(OH₂), led by its Hf, along the outward normal. All its atoms get the same velocity, whereas a real collision usually hits one. Of a recoil of the Hf alone, only 91% would be the motion of the group as a whole, so its threshold could be quite different.", "series": "Other records change the material, its ending, the modifier, its coverage, the kicked atoms or the angle.", "method": "Born–Oppenheimer molecular dynamics in plane-wave PAW DFT, with r²SCAN in VASP, a cutoff of 400 eV and no dipole correction. It has Γ alone, Gaussian smearing of 0.08 eV, whose free energy it follows, and the PAW files F, H, Hf_pv and O.", "search": "The kicked atoms are given one common velocity, and the rest start still, at 0 K. Velocity Verlet moves them on VASP's forces, with no thermostat and a time step that keeps each move under about 0.1 Å. As bonds stretch, the electrons are solved again from spin-polarised starts, and a lower state is taken. A trial near the threshold then goes back to about where that state became the lower. The energy that it still gains is added to the outward motion of the kicked atoms and their ligands. A trial ends once the leading atom has turned back, or has come clear, with whatever it carries, by 2.5 Å more than the covalent radii's sum and at least 4 Å, or by 0.8 Å less once it's over the whole slab and pulled by under 0.2 eV/Å. One that does neither in 1.6 ps or 700 steps, or that nears the slab's next image, counts as not leaving. One that is clear counts as leaving if it has energy to spare. That is its kinetic energy along the normal, less the binding that remains and the numerical drift of the total energy, of which a hot molecule, or one with atoms that weren't kicked, is charged only its rise's share. The binding comes from the slab and the fragment calculated apart, each neutral and as it stands. Kicks are tried until one that takes it off and one that doesn't lie within 6%. That assumes that a stronger kick never does less, which can fail where the atom runs into others or can take them with it. Where that seemed likely, a weaker kick was tried too.", "limits": "This is one site and one direction, and counts only the first flight. What leaves is taken to be neutral, and the electrons stay in their lowest state that was found. Their total spin is free to change, which a real flight may be too quick for, and would then cost more. There are no vibrations, which would spread the threshold, and no spin–orbit coupling, which would lower it for a heavy open-shell atom. It isn't the ion energy at which sputtering begins, since an ion passes on only part of its energy, and that has to be turned outwards.", "check_against_measurements": "Three thresholds in r²SCAN were checked against electron-beam damage. A threshold's largest part is the energy to free an atom, which was checked by 24 elements' cohesive energies, without zero-point or spin–orbit terms. In r²SCAN those are a mean of 0.36 eV (6%) off, and the differences between elements 0.51 eV (25%), of which 94% have the right sign. The three thresholds meet the marks that were set beforehand, and those differences miss theirs, of 20%. Neither check has a surface of this sort, so it's unchecked.", "slab": "Hf₃₆F₈H₂₀O₇₈, over 131 Å². The slab was cut from the bulk crystal, with 3 trilayers, of which the lowest is held. Water was split on it, at places that were sought with the learned potential PET-MAD and ranked in r²SCAN+rVV10. Its back has the same ending, which is held too. Of the surface before its modification: A terminal OH can lean over to bridge two Hf at almost no change of energy, so an adsorbate can move it. On the like face of ZrO₂ every OH is bridging. The modified layer is the lowest, in r²SCAN+rVV10 in our DFT code, of those that learned potentials proposed after 15,657 trial structures. A plasma leaves a layer that is less ordered, and often thicker. Its lattice is r²SCAN+rVV10's, from our DFT code. Its free atoms were relaxed in r²SCAN in VASP, to a largest force of 0.04 eV/Å.", "threshold_in_r²SCAN": {"eV": 23.2, "between_eV": [22.6, 23.76], "found": "as the middle of those two kicks, to within 2.5%", "the_Hf_leaves_just_above_it_as": "HfFO(OH)(OH₂)"}, "the_kicked_atoms": {"about": "In r²SCAN, before the kick. Bonds are judged by distance, up to 1.25 times the covalent radii's sum, but none is counted between a compound's cations, and only one for an H on a non-metal. Bader's charges scatter by about 0.1 e between like atoms.", "kicked_mass_Da": 196.5, "depth_of_the_Hf_under_the_highest_atom_Å": 3.39, "bonds_to_the_rest_Å": {"Hf–O": [1.96, 2.04, 2.1, 2.12], "Hf–F": [2.17, 2.31]}, "bonds_within_the_group_Å": {"Hf–O": [2.22], "O–H": [0.97, 0.99]}, "Bader_charges_e": {"the_kicked_Hf": 2.66, "the_whole_group": 2.74, "mean_of_the_atoms_that_hold_it": {"F": -0.78, "O": -1.29}}, "the_slab's_gap_on_these_k_points_eV": 4.93}, "frozen_removal_energy": {"about": "The energy to take the kicked atoms far away with every atom frozen, theirs and the slab's, as single points on the r²SCAN structure. The slab and the free atoms are each neutral, and each the lowest that a few starting spins led to. The other methods start from r²SCAN's electronic states, and only rVV10 has long-range dispersion. Nothing relaxes, so it's more than a desorption energy.", "eV": {"r²SCAN": 25.85, "r²SCAN+rVV10": 26.31, "PBEsol": 25.69, "RPBE": 22.97, "HSE06": 25.77}, "the_methods": "agree that it costs energy", "spread_eV": 3.33, "spread_%_of_r²SCAN's": 12.9, "moments_in_r²SCAN_μB": {"free Hf(OH₂)": 2, "the slab that is left": 3.99}}, "trials_in_r²SCAN": [{"kick_eV": 21.42, "outcome": "the Hf turned back", "after_fs": 399, "steps_calculated": 299, "highest_rise_of_the_group's_centre_Å": 4.31, "drift_of_the_total_energy_%_of_the_kick": 6.2}, {"kick_eV": 22.6, "outcome": "the Hf turned back", "after_fs": 486, "steps_calculated": 380, "highest_rise_of_the_group's_centre_Å": 5.19, "drift_of_the_total_energy_%_of_the_kick": 6.7}, {"kick_eV": 23.76, "outcome": "HfFO(OH)(OH₂) leaves", "after_fs": 449, "steps_calculated": 456, "highest_rise_of_the_group's_centre_Å": 7.28, "binding_that_remains_eV": 0.01, "spare_eV": 1.28, "drift_of_the_total_energy_%_of_the_kick": 9.0}, {"kick_eV": 26.35, "outcome": "HfFO(OH)(OH₂) leaves", "after_fs": 289, "steps_calculated": 296, "highest_rise_of_the_group's_centre_Å": 7.01, "kinetic_energy_along_the_normal_eV": 5.11, "binding_that_remains_eV": -0.06, "spare_eV": 4.8, "drift_of_the_total_energy_%_of_the_kick": 5.3}, {"kick_eV": 36.49, "outcome": "HfFO(OH)(OH₂) leaves, and is so stretched that it may come apart", "kicked_atoms_that_tore_off_the_Hf": ["H₂O"], "after_fs": 221, "steps_calculated": 217, "highest_rise_of_the_group's_centre_Å": 7.69, "kinetic_energy_along_the_normal_eV": 11.75, "binding_that_remains_eV": 0.03, "spare_eV": 11.35, "drift_of_the_total_energy_%_of_the_kick": 2.6}], "the_slowest_flight_that_left": {"about": "In r²SCAN, after the kick of 23.76 eV. The rise, the kinetic energy and the pull are along the normal, for the centre of mass of the kicked atoms with any ligands that hung on them, less any that have broken away. Their moment is that within the PAW spheres, which hold only part of it.", "columns": ["fs", "rise_Å", "kinetic_energy_eV", "the_cell's_potential_energy_eV", "pull_back_eV_per_Å", "moment_μB"], "rows": [[11.8, 0.56, 21.49, 2.13, 6.87, 0.0], [22.3, 1.02, 17.92, 4.87, 8.19, 0.0], [35.8, 1.55, 13.6, 7.41, 8.03, 0.0], [49.3, 2.01, 10.01, 10.07, 7.54, 0.0], [67.3, 2.52, 6.56, 12.95, 6.08, 0.0], [89.8, 3.02, 3.95, 13.26, 3.27, 0.0], [116.8, 3.52, 3.03, 14.19, 2.15, 0.0], [147.68, 4.01, 2.36, 15.86, 0.91, 0.0], [185.08, 4.51, 1.12, 16.46, 3.07, 0.0], [230.88, 5.01, 1.51, 16.55, 2.38, 0.0], [278.97, 5.51, 1.59, 15.85, -0.42, 0.0], [324.15, 6.01, 1.01, 14.38, 0.45, 0.0], [374.79, 6.5, 0.69, 15.52, -0.51, 0.0], [427.0, 7.0, 1.32, 16.13, -1.99, 0.0]], "hardest_pull_eV_per_Å": 8.22, "at_a_rise_of_Å": 1.15, "as_HfFO(OH)(OH₂)_comes_clear": {"angle_from_the_normal_deg": 32, "kinetic_energy_of_its_sideways_motion_eV": 0.63, "kinetic_energy_of_its_rotation_and_vibration_eV": 3.06, "kinetic_energy_of_the_slab_eV": 5.3, "largest_move_of_an_atom_of_the_slab_Å": 3.93}}, "tests_of_the_method": {"The frozen removal energy in r²SCAN on a shifted 2×2 mesh": {"eV": 25.88, "difference_eV": 0.03, "difference_%": 0.1}}, "structure": {"about": "In Å, with atoms counted from 0.", "cell": [[11.87, 0.0, 0.0], [-4.945, 11.033, 0.0], [0.0, 0.0, 26.5]], "symbols": ["H", "H", "H", "O", "O", "O", "H", "H", "H", "O", "O", "O", "O", "O", "O", "O", "O", "O", "Hf", "Hf", "Hf", "O", "O", "O", "Hf", "Hf", "Hf", "Hf", "Hf", "Hf", "O", "O", "O", "Hf", "Hf", "Hf", "O", "O", "O", "O", "O", "O", "O", "O", "O", "O", "O", "O", "Hf", "Hf", "O", "Hf", "Hf", "O", "O", "O", "O", "O", "O", "Hf", "Hf", "O", "O", "O", "O", "O", "O", "Hf", "Hf", "O", "O", "O", "O", "O", "O", "Hf", "O", "O", "O", "O", "O", "O", "Hf", "O", "Hf", "O", "Hf", "O", "O", "O", "O", "O", "Hf", "Hf", "O", "Hf", "O", "O", "O", "H", "H", "F", "H", "H", "H", "F", "H", "F", "F", "F", "H", "H", "H", "O", "Hf", "O", "Hf", "O", "O", "Hf", "Hf", "O", "O", "O", "Hf", "O", "Hf", "Hf", "O", "Hf", "O", "Hf", "O", "O", "H", "F", "F", "H", "H", "F", "H", "H"], "positions": [[0.148, 4.439, 2.0], [6.411, 8.122, 2.001], [5.751, 0.775, 2.004], [0.933, 4.409, 2.553], [7.196, 8.091, 2.554], [6.536, 0.742, 2.556], [1.708, 5.995, 2.787], [-3.897, 9.674, 2.787], [7.313, 2.317, 2.789], [2.221, 6.74, 3.193], [-3.384, 10.418, 3.194], [7.827, 3.063, 3.194], [-0.62, 7.793, 3.717], [10.59, 0.437, 3.717], [4.985, 4.115, 3.717], [4.84, 7.878, 3.891], [4.18, 0.523, 3.891], [-1.425, 4.201, 3.891], [9.5, 2.307, 4.263], [-1.71, 9.662, 4.263], [3.895, 5.984, 4.263], [2.403, 9.348, 4.307], [8.008, 5.67, 4.308], [1.743, 1.992, 4.309], [-1.849, 6.241, 4.467], [4.416, 9.918, 4.467], [3.756, 2.563, 4.468], [0.655, 3.841, 4.484], [6.92, 7.519, 4.484], [6.26, 0.164, 4.485], [-2.957, 8.05, 4.527], [8.253, 0.694, 4.528], [2.648, 4.372, 4.528], [1.168, 7.764, 4.787], [0.508, 0.409, 4.787], [6.774, 4.087, 4.787], [0.213, 5.793, 5.187], [6.478, 9.47, 5.187], [5.817, 2.116, 5.188], [-0.556, 2.245, 5.378], [5.71, 5.923, 5.378], [0.104, 9.6, 5.378], [2.897, 6.879, 5.728], [-2.708, 10.556, 5.728], [8.502, 3.201, 5.728], [-1.887, 6.472, 6.425], [6.625, 0.165, 6.804], [0.869, 7.665, 6.942], [-0.114, 5.671, 7.298], [5.995, 5.975, 7.577], [4.21, 0.411, 7.527], [-2.69, 10.853, 7.724], [-2.821, 7.467, 7.982], [8.058, 5.468, 8.317], [1.644, 5.644, 8.508], [-1.086, 6.598, 8.858], [6.032, 6.338, 9.578], [-2.353, 10.902, 9.871], [-3.186, 7.377, 10.078], [-3.587, 9.342, 10.705], [-1.119, 6.95, 10.863], [0.904, 7.502, 10.688], [-1.562, 8.937, 11.296], [3.99, 9.423, 14.471], [4.376, 10.148, 6.426], [12.885, 3.839, 6.803], [7.127, 11.337, 6.939], [6.155, 9.33, 7.287], [12.259, 9.658, 7.553], [10.478, 4.092, 7.54], [15.902, 5.356, 7.711], [14.311, 9.162, 8.319], [7.904, 9.319, 8.511], [12.294, 10.041, 9.564], [7.148, 11.162, 10.684], [4.98, 7.164, 11.188], [3.898, 5.014, 14.432], [10.651, 10.767, 13.282], [11.909, 14.194, 13.062], [3.71, 2.797, 6.427], [12.233, -3.522, 6.802], [6.473, 3.982, 6.946], [5.472, 1.993, 7.299], [9.824, -3.271, 7.528], [2.927, 7.177, 7.733], [15.241, -1.994, 7.706], [2.779, 3.792, 7.989], [13.633, 1.799, 8.313], [7.231, 1.963, 8.513], [4.492, 2.896, 8.871], [3.267, 7.233, 9.89], [2.389, 3.696, 10.085], [2.032, 5.684, 10.701], [4.452, 3.255, 10.896], [6.464, 3.806, 10.658], [4.299, -0.164, 11.093], [4.027, 5.242, 11.288], [3.199, 1.668, 11.463], [11.388, 7.016, 13.047], [11.54, 14.944, 13.661], [9.745, 10.359, 13.275], [4.746, 7.212, 13.19], [12.856, 14.051, 13.225], [4.387, 5.821, 14.17], [3.049, 5.158, 13.974], [1.876, 5.902, 12.719], [11.506, 7.944, 13.298], [-3.604, 9.812, 12.708], [6.048, -1.111, 12.016], [6.769, 6.215, 11.995], [10.551, 11.673, 13.617], [4.181, 8.548, 14.066], [12.278, 6.585, 13.108], [9.632, 1.677, 7.716], [2.14, 9.061, 10.398], [0.062, 5.112, 10.93], [-1.23, 3.641, 11.083], [-2.359, 5.376, 11.463], [5.687, 10.747, 13.031], [3.584, 14.531, 7.729], [3.443, 11.136, 7.983], [5.17, 10.233, 8.848], [3.924, 14.551, 9.919], [3.117, 11.077, 10.107], [8.392, 12.737, 10.388], [6.338, 8.736, 10.964], [2.559, 13.032, 10.654], [5.196, 10.471, 10.845], [3.885, 9.022, 11.473], [11.597, 2.301, 7.552], [11.61, 2.678, 9.567], [7.743, 5.379, 10.399], [5.645, 1.392, 10.978], [10.116, 3.206, 13.2], [6.608, 10.436, 13.161], [4.776, 12.562, 11.21], [7.355, 13.627, 11.999], [10.616, 2.421, 13.482], [3.125, 9.67, 14.115], [2.782, 13.392, 12.643], [9.16, 2.951, 13.24], [5.072, 10.25, 13.665]], "held_atoms": [0, 1, 2, 3, 4, 5, 6, 7, 8, 9, 10, 11, 12, 13, 14, 15, 16, 17, 18, 19, 20, 21, 22, 23, 24, 25, 26, 27, 28, 29, 30, 31, 32, 33, 34, 35, 36, 37, 38, 39, 40, 41, 42, 43, 44], "kicked_atoms": [116, 133, 137, 140], "direction_of_the_kick": [0, 0, 1], "moves_of_over_0.2_Å_by_the_end_of_the_trial_at_23.76_eV": {"O 55": [0.13, 0.12, -0.13], "O 56": [-0.22, -0.04, 0.0], "Hf 60": [-0.17, 0.0, -0.22], "O 61": [-0.21, -0.19, 0.18], "O 63": [-0.57, 0.34, -0.39], "O 73": [-0.15, -0.25, 0.08], "Hf 75": [-0.24, -0.1, 0.01], "O 76": [0.38, 0.21, 0.41], "O 77": [0.47, 0.39, 0.13], "Hf 92": [-0.14, 0.0, -0.27], "O 94": [-0.19, 0.06, -0.08], "O 96": [-0.37, 0.04, 0.14], "O 98": [-2.32, -1.37, -1.55], "H 100": [1.78, 0.07, 0.64], "F 101": [-0.29, -0.11, -0.05], "H 103": [-0.29, 0.07, -0.02], "H 104": [2.05, 0.43, 1.23], "F 105": [-1.67, -1.13, -1.76], "H 106": [-2.5, -2.86, -1.0], "F 107": [0.11, 0.28, 0.03], "F 109": [-0.11, -0.23, 0.13], "H 110": [-0.36, -0.59, 0.09], "H 111": [-0.84, 0.74, -0.84], "H 112": [-4.12, -1.94, 6.21], "O 115": [-2.79, 0.07, 8.42], "Hf 116": [-0.41, 2.95, 7.71], "O 117": [0.75, 2.94, 7.92], "O 122": [-0.25, 0.12, -0.08], "Hf 124": [-0.04, -0.16, -0.16], "Hf 126": [0.16, 0.12, 0.03], "O 130": [0.03, -0.44, -0.06], "Hf 131": [-0.2, 0.0, -0.04], "O 133": [-0.29, 2.2, 3.0], "F 136": [-0.67, 3.28, 7.8], "H 137": [0.03, 2.46, 2.84], "H 138": [-0.48, 0.68, 0.02], "F 139": [-0.17, 0.24, 0.05], "H 140": [0.05, 1.86, 3.43]}}, "run_times": ["r²SCAN relaxation in VASP (142 atoms): 986 s on 32 vCPUs (AMD EPYC).", "single point in VASP (r²SCAN), 7 runs (134 to 142 atoms): 138 to 2,494 s each on 32 vCPUs (AMD EPYC, Intel Xeon).", "single points of a free atom or molecule in VASP, in several spin states (r²SCAN), 4 runs (4 to 8 atoms): 149 to 504 s each on 16 vCPUs (AMD EPYC, Intel Xeon).", "a leg of a r²SCAN trajectory in VASP, 33 runs (142 atoms): 1,088 to 5,129 s each on 32 vCPUs (AMD EPYC, Intel Xeon).", "single points in VASP (r²SCAN, r²SCAN+rVV10, PBEsol, RPBE), 2 runs (138 to 142 atoms): 293 to 841 s each on 32 vCPUs (AMD EPYC).", "single points of a free atom or molecule in VASP, in several spin states (r²SCAN, r²SCAN+rVV10, PBEsol, RPBE) (4 atoms): 913 s on 16 vCPUs (AMD EPYC).", "r²SCAN single point in VASP, with Bader's charges by critic2 (142 atoms): 136 s on 32 vCPUs (AMD EPYC).", "single points in VASP (r²SCAN, HSE06), 2 runs (138 to 142 atoms): 870 to 4,536 s each on 32 vCPUs (AMD EPYC, Intel Xeon).", "single points of a free atom or molecule in VASP, in several spin states (r²SCAN, HSE06) (4 atoms): 504 s on 16 vCPUs (AMD EPYC)."]}